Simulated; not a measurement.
{"formula": "YScGa4", "space_group": "Immm", "property": "Bader charges", "method": {"name": "r²SCAN, with Bader's analysis of the density", "program": "our DFT code", "known_error": "In our tests on over 100 crystals, our DFT code's and VASP's mean charges of an element differed by 0.01 e in the median, and by about 0.3 e at most, in perchlorates, where our DFT code's match a calculation with all the electrons."}, "notes": ["A Bader charge is not an oxidation state: in a salt it's usually smaller, and in an alloy it also counts how the atoms share the space.", "Our own script averages the atoms' charges, and gives any maximum of the density on a bond between two like atoms of a non-metal or metalloid to those atoms.", "Electrons between the atoms, as in an electride, count as an atom's unless the density has a maximum there."], "caution": "The crystal's structure or ground state is in some doubt; see the notes after the results.", "values": {"mean_charges_e": {"Y": 1.63, "Sc": 1.54, "Ga": -0.79}, "mean_basin_volumes_Å3": {"Y": 16.4, "Sc": 13.1, "Ga": 22.2}}, "structure": {"cell": {"a": 4.13, "b": 7.971, "c": 7.186}, "sites": [["Y", "2a", 0, 0, 0], ["Sc", "2d", 0.5, 0, 0.5], ["Ga", "8l", 0, 0.2437, 0.3339]], "relaxed_in": "r²SCAN", "starting_structure": "a calculated one from the Alexandria database"}, "ground_state": {"method": "r²SCAN", "program": "our DFT code", "energy_above_hull_meV_per_atom": 40, "magnetic_order": "none"}, "notes_on_the_results": {"notes": ["The remaining notes are on the crystal's structure and ground state.", "The crystal's relaxation moved far from the starting structure."]}, "run_times": {"this_property": ["Our DFT code, r²SCAN single point with Bader charges (6 atoms, 768 k-points): 25 s on 4 vCPUs (AMD EPYC)."]}}